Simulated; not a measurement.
{"formula": "Ca2Ir2In", "space_group": "C2/c", "property": "Bader charges", "method": {"name": "r²SCAN, with Bader's analysis of the density", "program": "our DFT code", "known_error": "In our tests on over 100 crystals, our DFT code's and VASP's mean charges of an element differed by 0.01 e in the median, and by about 0.3 e at most, in perchlorates, where our DFT code's match a calculation with all the electrons."}, "notes": ["A Bader charge is not an oxidation state: in a salt it's usually smaller, and in an alloy it also counts how the atoms share the space.", "Our own script averages the atoms' charges, and gives any maximum of the density on a bond between two like atoms of a non-metal or metalloid to those atoms.", "Electrons between the atoms, as in an electride, count as an atom's unless the density has a maximum there.", "The values leave out spin–orbit coupling."], "values": {"mean_charges_e": {"Ca": 1.37, "Ir": -1.44, "In": 0.13}, "mean_basin_volumes_Å3": {"Ca": 14.0, "Ir": 30.1, "In": 23.8}}, "structure": {"cell": {"a": 10.205, "b": 5.668, "c": 7.988, "beta": 104.1}, "sites": [["Ca", "8f", 0.1473, 0.1458, 0.1457], ["Ir", "8f", 0.144, 0.345, 0.5103], ["In", "4e", 0, 0.6178, 0.25]], "relaxed_in": "r²SCAN", "starting_structure": "a calculated one, made by putting other elements into a structure from the Materials Project or the Crystallography Open Database and relaxing it with the learned potential PET-OMat"}, "ground_state": {"method": "r²SCAN", "program": "our DFT code", "energy_above_hull_meV_per_atom": 33, "magnetic_order": "none"}, "notes_on_the_results": {"notes": ["The remaining notes are on the crystal's structure and ground state.", "Another structure of this formula, one from Alexandria in space group Immm, lies 21 meV per atom below the crystal."]}, "run_times": {"this_property": ["Our DFT code, r²SCAN single point with Bader charges (10 atoms, 400 k-points): 12 s on 16 vCPUs (AMD EPYC)."]}}